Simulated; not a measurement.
{"formula": "Th", "space_group": "Fm-3m", "property": "optical response and colour of a metal", "method": {"name": "r²SCAN", "program": "dft", "known_error": "In our tests on 21 metals, its reflectance near 633 nm missed the measured one by 4 percentage points in the median, but by 19 to 28 in copper, TiN and AuAl₂, and in an earlier test by 38 in VN."}, "notes": ["The spectrum is that of independent particles, without local fields or spin–orbit coupling. The free electrons' damping isn't calculated, but taken as 0.1 eV. The transitions between bands are smeared by 0.1 eV, and their lifetimes, which would smooth peaks and dips, are left out.", "A reflectance is a flat surface's at normal incidence, and the colour is that of its mirror reflection in daylight. They and ε are means over polarisations. The film is free-standing and has that mean ε, and the sunlight is AM1.5G. The sphere is far smaller than the wavelength, and a value for a range is a mean over photon energy. The dip is the lowest clear local minimum from 390 to 750 nm, and its place is only rough.", "The lowest plasmon is taken as the first energy at which ε₁ rises through zero with an ε₂ under 2, or under 5 if that zero is sharp. The strongest peak of energy loss can lie far higher. Over 8 eV ε₁ often grazes zero, so the plasmon can be many eV wide, and another zero could have counted. Its energy hasn't been tested against measurement."], "structure": {"cell": {"a": 5.04}, "sites": [["Th", "4a", 0, 0, 0]], "relaxed_in": "r²SCAN", "starting_structure": "a measured one from the Crystallography Open Database"}, "values": {"unscreened_plasma_energy_of_free_electrons_eV": 7.31, "lowest_plasmon_eV": 12.24, "interband_onset_eV": null, "reflectance_percent": {"450 nm": 81, "550 nm": 75, "633 nm": 73, "650 nm": 74}, "permittivity_at_633_nm": {"ε1": -19, "ε2": 35}, "dip_in_reflectance": {"wavelength_nm": 600, "reflectance_percent": 72}, "interband_ε2": {"0.5 eV": 65, "0.75 eV": 53, "1 eV": 67, "1.25 eV": 78, "1.5 eV": 47, "2 eV": 35, "3 eV": 11, "5 eV": 5.2}, "plasmonic_quality_−ε1/ε2_at_633_nm": 0.55, "colour_CIELAB": {"L*": 89, "a*": -1, "b*": -4, "C*": 5}, "sunlight_absorbed_by_an_opaque_piece_percent": 22, "daylight_through_a_10_nm_film_percent": 9, "absorption_of_a_small_sphere_in_water_um2_per_um3": {"400 to 700 nm": 6.2, "700 to 1350 nm": 2.1}, "mean_interband_ε2_from_800_to_2500_nm": 62}, "ground_state": {"method": "r²SCAN", "program": "dft", "energy_above_hull_meV_per_atom": 0, "magnetic_order": "none"}, "notes_on_the_results": {"notes": ["With the transitions between bands, the lowest plasmon lies at 12.24 eV, where the mean ε₁ rises through zero and ε₂, with the free electrons' part, is 0.48.", "Up to 8 eV, the mean ε₂ of the transitions between bands has a local peak of 78 at 1.2 eV. It is already over 1 at 0.3 eV, the lowest energy that is looked at, so no onset is given. A clear window, in which it stays under 1 just above the plasmon, is looked for only where the plasmon lies under 5 eV.", "The absorption of a small sphere of it in water has no strong, clear peak between 0.5 and 5 eV, but rises to 90 μm² per μm³ by 5 eV. The sphere's plasmon needs ε₁ near −3.5 and a small ε₂."]}, "run_times": {"this_property": ["r²SCAN single point with independent-particle optics (1 atom, 12×12×12 k-mesh, 22 empty bands): 9 s on 4 vCPUs (AMD EPYC)."]}}